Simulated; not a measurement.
{"formula": "BaIr2As2", "space_group": "C2/c", "property": "Mössbauer parameters", "of": {"nucleus": "193Ir"}, "method": {"name": "r²SCAN", "program": "dft", "known_error": "These runs use's own PAW data, which differ from the ground state's."}, "notes": ["Spin–orbit coupling is left out, which can move the gradients at and beside Ir. In our tests it moved some heavy elements' by next to nothing, and Bi's in Bi₂Se₃ by over half.", "Where the asymmetry is near 1, the signs and Vzz's axis say little."], "structure": {"cell": {"a": 11.127, "b": 6.959, "c": 7.84, "beta": 132.79}, "sites": [["Ba", "4e", 0, 0.1184, 0.25], ["Ir", "8f", 0.1099, 0.3937, 0.7072], ["As", "8f", 0.1876, 0.3595, 0.0872]], "relaxed_in": "r²SCAN", "starting_structure": "a calculated one from the Alexandria database"}, "values": {"sites": {"Ir": {"isomer_shift_mm_per_s": -0.36, "quadrupole_splitting_mm_per_s": 2.45, "Vzz_1e21_V_per_m2": 14.0, "asymmetry": 0.94, "Vzz_axis": "at 82° to its shortest bond (to As)"}}}, "ground_state": {"method": "r²SCAN", "program": "dft", "energy_above_hull_meV_per_atom": 24, "magnetic_order": "none"}, "notes_on_the_results": {"notes": ["The parameters are for atoms at rest. Velocities are for the γ ray of 73 keV. The splitting has the sign of eQVzz, for the ground level's tabulated quadrupole moment Q of +751 mb (Stone, IAEA, INDC(NDS)-0833, 2021).", "By Löwdin's projections in the DFT code, Ir's d orbitals hold 8.11 electrons, and dxy + dx²−y² − (dxz + dyz)/2 − dz² is −0.24, with z along the axis of Vzz. These counts move charge from anions to cations, so they compare only between sites with like neighbours, and to about 0.03 electron. A positive imbalance makes Vzz more positive, but uneven p orbitals, which aren't counted, often outweigh it.", "The isomer shift is against Ir metal, from the density at the nucleus by a straight line that is fitted to the measured shifts of 7 sites. So few sites make the known error itself unsure, and five of them are complex ions, which we calculated in salts of our own choice.", "The remaining notes are on the crystal's structure and ground state.", "The crystal lies 24 meV per atom above another structure of this formula, one built by analogy with a form of BaRh₂As₂, in space group I4/mmm."]}, "run_times": {"this_property": ["r²SCAN single point with electric field gradients (10 atoms, 1,872 k-points): 52 s on 16 vCPUs (Intel Xeon).", "r²SCAN single point with electric field gradients on a coarser k-mesh as a check (10 atoms, 864 k-points): 3.4 min on 4 vCPUs (Intel Xeon).", "r²SCAN single point (10 atoms, 384 k-points): 20 s on 16 vCPUs (Intel Xeon).", "Together these used 33 vCPU-minutes."]}}